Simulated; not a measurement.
{"material": "amorphous TaYO₄ on GaN", "family": "amorphous insulators on GaN and silicon carbide", "design": {"channel": "GaN", "host": "Y", "guest": "Ta", "share": 0.5, "nitrogen": 0}, "what": "one periodic stack of amorphous TaYO₄ and GaN(0001), with two interfaces", "formula": "Ga120Ta17Y17H18N120O77", "method": "Quenched from the melt with the learned potential PET-MAD, and partly relaxed in r²SCAN with the channel's inner planes held. The barriers use this stack's line-up, HSE06 edges for the channel, and dielectric-dependent PBE0 edges for the vibrating glass. The channel is two mirrored halves, whose backs are capped with hydrogen and face each other across a gap.", "check_against_measurements": {"summary": "Barriers for holes were compared with 18 photoemission values from three groups, mostly of simple oxides on GaN. A change of insulator within one group's values was 0.63 eV off, against 1.03 eV for predicting no change, but among the metal oxides alone it was hardly better than predicting no change. Barriers for electrons failed the same check (1.6 eV off, no better than no change), and oxynitrides, the interface's own dipole and the other properties are unchecked.", "properties": {"barrier for holes": {"bar": "missed, with an error in a change of 0.63 eV, where 0.5 was allowed and predicting no change gives 1.03", "least_change_taken_as_resolved": "0.65 eV"}}, "failed": {"barrier for electrons": "an error in a change of 1.63 eV, against a bar of 0.50 and 1.60 for predicting no change"}}, "known_limit": "Against 12 measured cases on GaN and SiC, ten of this method's conduction edges were within about 0.8 eV, as often high as low. MgO's was about 3 eV too low, and that of an oxide of Al and Ti 1.5 eV too high. So a change in the barrier for electrons between insulators was no better than predicting none.", "caveats": ["By our own rule, a cell is partly crystallised if its cations' strongest Bragg peak is over half a perfect crystal's. Glassy ones have 0.15 to 0.4 of it, and some lie between.", "The hybrid's gaps of these glasses can miss those of real films by about 2 eV either way. Silica's is 9.9 eV against a measured 8.9 (Afanas'ev and Stesmans, 2000), and MgO's barriers on GaN are 2.3 eV for holes and 0.1 for electrons, against a measured 1.2 and 2.8 (Supardan and colleagues, 2019)."], "against_photoemission": "This very pair wasn't compared. In the check's Ta₂O₅ on GaN, the insulator's conduction edge over the channel's valence edge is 0.78 eV above one group's measured value, and the barrier for holes is 0.44 eV above one group's measured value. This design may miss by another amount.", "quench_ps": 13.8, "partly_crystallised": false, "strongest_bragg_peak_of_the_cations": 0.395, "barriers_ev": {"electrons": 1.829, "holes": 0.951}, "r2scan_gap_at_one_k_point_ev": 2.074, "largest_force_left_ev_angstrom": 0.05, "structure_from_learned_potential": {"lattice_angstrom": [[9.567, 5.524, 0.0], [-9.567, 5.524, 0.0], [0.0, 0.0, 44.806]], "sites_fractional": [["Ga", 0.0026, 0.487, 0.628], ["Ga", 0.162, 0.8263, 0.6269], ["Ga", 0.0033, 0.0052, 0.6237], ["Ga", 0.1733, 0.3365, 0.6228], ["Ga", 0.3286, 0.6632, 0.6261], ["Ga", 0.3345, 0.1655, 0.6257], ["Ga", 0.501, 0.5031, 0.6261], ["Ga", 0.6714, 0.8333, 0.6268], ["Ga", 0.494, 0.9955, 0.6276], ["Ga", 0.667, 0.3383, 0.6283], ["Ga", 0.8379, 0.6705, 0.6271], ["Ga", 0.8259, 0.1636, 0.6261], ["N", 0.1616, 0.6608, 0.6117], ["N", 0.3292, 0.9962, 0.6127], ["N", 0.1717, 0.1673, 0.6105], ["N", 0.3377, 0.5042, 0.6104], ["N", 0.5018, 0.8326, 0.6132], ["N", 0.4999, 0.3343, 0.6124], ["N", 0.6695, 0.6663, 0.6122], ["N", 0.832, 0.0001, 0.6114], ["N", 0.6597, 0.1666, 0.6128], ["N", 0.8385, 0.5011, 0.6142], ["N", 0.0007, 0.8352, 0.6117], ["N", 0.9982, 0.3233, 0.6106], ["Ga", 0.1656, 0.6656, 0.5686], ["Ga", 0.3328, 0.9992, 0.5687], ["Ga", 0.1676, 0.1666, 0.5674], ["Ga", 0.3346, 0.5014, 0.5675], ["Ga", 0.5005, 0.8334, 0.569], ["Ga", 0.5003, 0.3335, 0.5686], ["Ga", 0.6672, 0.6668, 0.5685], ["Ga", 0.8327, 0.0002, 0.5681], ["Ga", 0.6653, 0.1668, 0.569], ["Ga", 0.8344, 0.5001, 0.5695], ["Ga", 0.0002, 0.833, 0.5682], ["Ga", 0.9993, 0.3322, 0.5677], ["N", 0.0, 0.5, 0.554], ["N", 0.1667, 0.8333, 0.554], ["N", 0.0, 0.0, 0.554], ["N", 0.1667, 0.3333, 0.554], ["N", 0.3333, 0.6667, 0.554], ["N", 0.3333, 0.1667, 0.554], ["N", 0.5, 0.5, 0.554], ["N", 0.6667, 0.8333, 0.554], ["N", 0.5, 0.0, 0.554], ["N", 0.6667, 0.3333, 0.554], ["N", 0.8333, 0.6667, 0.554], ["N", 0.8333, 0.1667, 0.554], ["Ga", 0.0, 0.5, 0.5103], ["Ga", 0.1667, 0.8333, 0.5103], ["Ga", 0.0, 0.0, 0.5103], ["Ga", 0.1667, 0.3333, 0.5103], ["Ga", 0.3333, 0.6667, 0.5103], ["Ga", 0.3333, 0.1667, 0.5103], ["Ga", 0.5, 0.5, 0.5103], ["Ga", 0.6667, 0.8333, 0.5103], ["Ga", 0.5, 0.0, 0.5103], ["Ga", 0.6667, 0.3333, 0.5103], ["Ga", 0.8333, 0.6667, 0.5103], ["Ga", 0.8333, 0.1667, 0.5103], ["N", 0.1667, 0.6667, 0.496], ["N", 0.3333, 1.0, 0.496], ["N", 0.1667, 0.1667, 0.496], ["N", 0.3333, 0.5, 0.496], ["N", 0.5, 0.8333, 0.496], ["N", 0.5, 0.3333, 0.496], ["N", 0.6667, 0.6667, 0.496], ["N", 0.8333, 1.0, 0.496], ["N", 0.6667, 0.1667, 0.496], ["N", 0.8333, 0.5, 0.496], ["N", 0.0, 0.8333, 0.496], ["N", 1.0, 0.3333, 0.496], ["Ga", 0.1667, 0.6667, 0.4523], ["Ga", 0.3333, 1.0, 0.4523], ["Ga", 0.1667, 0.1667, 0.4523], ["Ga", 0.3333, 0.5, 0.4523], ["Ga", 0.5, 0.8333, 0.4523], ["Ga", 0.5, 0.3333, 0.4523], ["Ga", 0.6667, 0.6667, 0.4523], ["Ga", 0.8333, 1.0, 0.4523], ["Ga", 0.6667, 0.1667, 0.4523], ["Ga", 0.8333, 0.5, 0.4523], ["Ga", 0.0, 0.8333, 0.4523], ["Ga", 1.0, 0.3333, 0.4523], ["N", 0.0, 0.5, 0.438], ["N", 0.1667, 0.8333, 0.438], ["N", 0.0, 0.0, 0.438], ["N", 0.1667, 0.3333, 0.438], ["N", 0.3333, 0.6667, 0.438], ["N", 0.3333, 0.1667, 0.438], ["N", 0.5, 0.5, 0.438], ["N", 0.6667, 0.8333, 0.438], ["N", 0.5, 0.0, 0.438], ["N", 0.6667, 0.3333, 0.438], ["N", 0.8333, 0.6667, 0.438], ["N", 0.8333, 0.1667, 0.438], ["Ga", 0.0, 0.5, 0.3943], ["Ga", 0.1667, 0.8333, 0.3943], ["Ga", 0.0, 0.0, 0.3943], ["Ga", 0.1667, 0.3333, 0.3943], ["Ga", 0.3333, 0.6667, 0.3943], ["Ga", 0.3333, 0.1667, 0.3943], ["Ga", 0.5, 0.5, 0.3943], ["Ga", 0.6667, 0.8333, 0.3943], ["Ga", 0.5, 0.0, 0.3943], ["Ga", 0.6667, 0.3333, 0.3943], ["Ga", 0.8333, 0.6667, 0.3943], ["Ga", 0.8333, 0.1667, 0.3943], ["N", 0.1667, 0.6667, 0.3801], ["N", 0.3333, 1.0, 0.3801], ["N", 0.1667, 0.1667, 0.3801], ["N", 0.3333, 0.5, 0.3801], ["N", 0.5, 0.8333, 0.3801], ["N", 0.5, 0.3333, 0.3801], ["N", 0.6667, 0.6667, 0.3801], ["N", 0.8333, 1.0, 0.3801], ["N", 0.6667, 0.1667, 0.3801], ["N", 0.8333, 0.5, 0.3801], ["N", 0.0, 0.8333, 0.3801], ["N", 1.0, 0.3333, 0.3801], ["H", 0.3333, 1.0, 0.3573], ["H", 0.1667, 0.1667, 0.3573], ["H", 0.3333, 0.5, 0.3573], ["H", 0.5, 0.8333, 0.3573], ["H", 0.6667, 0.6667, 0.3573], ["H", 0.6667, 0.1667, 0.3573], ["H", 0.8333, 0.5, 0.3573], ["H", 0.0, 0.8333, 0.3573], ["H", 1.0, 0.3333, 0.3573], ["Ga", 0.9958, 0.4927, 0.0], ["Ga", 0.1667, 0.83, 0.0007], ["Ga", 0.0045, 0.9983, 0.0019], ["Ga", 0.1699, 0.3312, 0.0027], ["Ga", 0.3348, 0.6678, 0.0004], ["Ga", 0.335, 0.1631, 0.9986], ["Ga", 0.5018, 0.5007, 0.0012], ["Ga", 0.6696, 0.8338, 0.0018], ["Ga", 0.5066, 0.0016, 0.9984], ["Ga", 0.6678, 0.3367, 0.9976], ["Ga", 0.8327, 0.6645, 0.9997], ["Ga", 0.8384, 0.1635, 0.0016], ["N", 0.1642, 0.6609, 0.0132], ["N", 0.3379, 0.9971, 0.0135], ["N", 0.1721, 0.1647, 0.0155], ["N", 0.3352, 0.5013, 0.0145], ["N", 0.5016, 0.835, 0.0145], ["N", 0.4994, 0.3317, 0.0134], ["N", 0.6678, 0.6668, 0.015], ["N", 0.8367, 0.9967, 0.0157], ["N", 0.6716, 0.1706, 0.0129], ["N", 0.8331, 0.4982, 0.0141], ["N", 0.9994, 0.829, 0.0146], ["N", 0.0017, 0.3313, 0.0151], ["Ga", 0.1661, 0.6657, 0.0576], ["Ga", 0.3345, 0.0, 0.0574], ["Ga", 0.1681, 0.1662, 0.0585], ["Ga", 0.334, 0.5006, 0.0582], ["Ga", 0.5002, 0.8342, 0.058], ["Ga", 0.4999, 0.3327, 0.0574], ["Ga", 0.6672, 0.6669, 0.0583], ["Ga", 0.8339, 0.9994, 0.0588], ["Ga", 0.667, 0.1676, 0.0572], ["Ga", 0.8328, 0.4995, 0.0576], ["Ga", 0.9995, 0.8323, 0.0581], ["Ga", 1.0, 0.3332, 0.0585], ["N", 0.0, 0.5, 0.0722], ["N", 0.1667, 0.8333, 0.0722], ["N", 0.0, 0.0, 0.0722], ["N", 0.1667, 0.3333, 0.0722], ["N", 0.3333, 0.6667, 0.0722], ["N", 0.3333, 0.1667, 0.0722], ["N", 0.5, 0.5, 0.0722], ["N", 0.6667, 0.8333, 0.0722], ["N", 0.5, 0.0, 0.0722], ["N", 0.6667, 0.3333, 0.0722], ["N", 0.8333, 0.6667, 0.0722], ["N", 0.8333, 0.1667, 0.0722], ["Ga", 0.0, 0.5, 0.1159], ["Ga", 0.1667, 0.8333, 0.1159], ["Ga", 0.0, 0.0, 0.1159], ["Ga", 0.1667, 0.3333, 0.1159], ["Ga", 0.3333, 0.6667, 0.1159], ["Ga", 0.3333, 0.1667, 0.1159], ["Ga", 0.5, 0.5, 0.1159], ["Ga", 0.6667, 0.8333, 0.1159], ["Ga", 0.5, 0.0, 0.1159], ["Ga", 0.6667, 0.3333, 0.1159], ["Ga", 0.8333, 0.6667, 0.1159], ["Ga", 0.8333, 0.1667, 0.1159], ["N", 0.1667, 0.6667, 0.1302], ["N", 0.3333, 1.0, 0.1302], ["N", 0.1667, 0.1667, 0.1302], ["N", 0.3333, 0.5, 0.1302], ["N", 0.5, 0.8333, 0.1302], ["N", 0.5, 0.3333, 0.1302], ["N", 0.6667, 0.6667, 0.1302], ["N", 0.8333, 1.0, 0.1302], ["N", 0.6667, 0.1667, 0.1302], ["N", 0.8333, 0.5, 0.1302], ["N", 0.0, 0.8333, 0.1302], ["N", 1.0, 0.3333, 0.1302], ["Ga", 0.1667, 0.6667, 0.1739], ["Ga", 0.3333, 1.0, 0.1739], ["Ga", 0.1667, 0.1667, 0.1739], ["Ga", 0.3333, 0.5, 0.1739], ["Ga", 0.5, 0.8333, 0.1739], ["Ga", 0.5, 0.3333, 0.1739], ["Ga", 0.6667, 0.6667, 0.1739], ["Ga", 0.8333, 1.0, 0.1739], ["Ga", 0.6667, 0.1667, 0.1739], ["Ga", 0.8333, 0.5, 0.1739], ["Ga", 0.0, 0.8333, 0.1739], ["Ga", 1.0, 0.3333, 0.1739], ["N", 0.0, 0.5, 0.1882], ["N", 0.1667, 0.8333, 0.1882], ["N", 0.0, 0.0, 0.1882], ["N", 0.1667, 0.3333, 0.1882], ["N", 0.3333, 0.6667, 0.1882], ["N", 0.3333, 0.1667, 0.1882], ["N", 0.5, 0.5, 0.1882], ["N", 0.6667, 0.8333, 0.1882], ["N", 0.5, 0.0, 0.1882], ["N", 0.6667, 0.3333, 0.1882], ["N", 0.8333, 0.6667, 0.1882], ["N", 0.8333, 0.1667, 0.1882], ["Ga", 0.0, 0.5, 0.2319], ["Ga", 0.1667, 0.8333, 0.2319], ["Ga", 0.0, 0.0, 0.2319], ["Ga", 0.1667, 0.3333, 0.2319], ["Ga", 0.3333, 0.6667, 0.2319], ["Ga", 0.3333, 0.1667, 0.2319], ["Ga", 0.5, 0.5, 0.2319], ["Ga", 0.6667, 0.8333, 0.2319], ["Ga", 0.5, 0.0, 0.2319], ["Ga", 0.6667, 0.3333, 0.2319], ["Ga", 0.8333, 0.6667, 0.2319], ["Ga", 0.8333, 0.1667, 0.2319], ["N", 0.1667, 0.6667, 0.2461], ["N", 0.3333, 1.0, 0.2461], ["N", 0.1667, 0.1667, 0.2461], ["N", 0.3333, 0.5, 0.2461], ["N", 0.5, 0.8333, 0.2461], ["N", 0.5, 0.3333, 0.2461], ["N", 0.6667, 0.6667, 0.2461], ["N", 0.8333, 1.0, 0.2461], ["N", 0.6667, 0.1667, 0.2461], ["N", 0.8333, 0.5, 0.2461], ["N", 0.0, 0.8333, 0.2461], ["N", 1.0, 0.3333, 0.2461], ["H", 0.3333, 1.0, 0.2689], ["H", 0.1667, 0.1667, 0.2689], ["H", 0.3333, 0.5, 0.2689], ["H", 0.5, 0.8333, 0.2689], ["H", 0.6667, 0.6667, 0.2689], ["H", 0.6667, 0.1667, 0.2689], ["H", 0.8333, 0.5, 0.2689], ["H", 0.0, 0.8333, 0.2689], ["H", 1.0, 0.3333, 0.2689], ["O", 0.1559, 0.3071, 0.9624], ["O", 0.0141, 0.3014, 0.914], ["O", 0.1315, 0.334, 0.8627], ["Ta", 0.7841, 0.0778, 0.7446], ["Y", 0.4924, 0.7966, 0.6925], ["Y", 0.8363, 0.9923, 0.8114], ["O", 0.6091, 0.9732, 0.724], ["O", 0.8374, 0.7946, 0.7925], ["Ta", 0.9588, 0.6131, 0.8667], ["Ta", 0.0253, 0.3375, 0.8324], ["Y", 0.2294, 0.0481, 0.8205], ["O", 0.7931, 0.7565, 0.7254], ["O", 0.3592, 0.6814, 0.9591], ["O", 0.0372, 0.2027, 0.8078], ["O", 0.5009, 0.5006, 0.6678], ["O", 0.5933, 0.1805, 0.8723], ["O", 0.8121, 0.1757, 0.833], ["O", 0.4198, 0.619, 0.7238], ["O", 0.8592, 0.0073, 0.9108], ["Y", 0.2869, 0.753, 0.8997], ["Y", 0.8085, 0.5769, 0.7953], ["O", 0.5746, 0.2299, 0.8089], ["O", 0.859, 0.0279, 0.7097], ["Ta", 0.9031, 0.8949, 0.879], ["Ta", 0.1801, 0.9757, 0.9346], ["Ta", 0.873, 0.8771, 0.69], ["O", 0.4744, 0.9857, 0.6693], ["O", 0.0395, 0.0151, 0.9611], ["O", 0.7294, 0.2306, 0.7386], ["O", 0.8572, 0.1216, 0.9617], ["O", 0.7417, 0.1974, 0.9189], ["O", 0.5574, 0.0262, 0.9574], ["Y", 0.3147, 0.3459, 0.8846], ["Y", 0.5375, 0.7018, 0.8664], ["Ta", 0.6981, 0.0129, 0.9334], ["O", 0.8073, 0.1677, 0.667], ["O", 0.7408, 0.4625, 0.7509], ["O", 0.0617, 0.5681, 0.9025], ["Y", 0.1419, 0.2095, 0.7645], ["O", 0.3767, 0.5786, 0.9047], ["Ta", 0.918, 0.3986, 0.9202], ["O", 0.4617, 0.4937, 0.8486], ["O", 0.3341, 0.1298, 0.9578], ["O", 0.1208, 0.9994, 0.7765], ["O", 0.1141, 0.5324, 0.7414], ["O", 0.1479, 0.8098, 0.6676], ["O", 0.9032, 0.4065, 0.8592], ["Y", 0.2668, 0.9734, 0.7001], ["O", 0.6642, 0.3537, 0.6695], ["O", 0.8862, 0.4107, 0.7889], ["O", 0.1733, 0.1538, 0.913], ["Y", 0.5268, 0.2938, 0.7597], ["O", 0.3442, 0.1742, 0.6696], ["O", 0.9625, 0.2672, 0.7394], ["O", 0.9886, 0.6405, 0.8262], ["O", 0.2143, 0.3365, 0.6628], ["O", 0.3228, 0.9349, 0.8032], ["O", 0.5162, 0.5341, 0.9597], ["O", 0.1449, 0.5045, 0.8155], ["Ta", 0.7039, 0.266, 0.8409], ["O", 0.6939, 0.4438, 0.8409], ["O", 0.552, 0.8531, 0.9107], ["O", 0.9068, 0.5105, 0.7099], ["O", 0.2084, 0.2615, 0.7168], ["Y", 0.5192, 0.1798, 0.9211], ["Ta", 0.8999, 0.4167, 0.7472], ["O", 0.8023, 0.4857, 0.9059], ["O", 0.0206, 0.8786, 0.9093], ["O", 0.693, 0.8377, 0.6688], ["Y", 0.0152, 0.2431, 0.6879], ["Y", 0.4451, 0.9392, 0.7622], ["O", 0.9861, 0.7041, 0.7622], ["O", 0.0353, 0.445, 0.6661], ["O", 0.8006, 0.6365, 0.9596], ["O", 0.7441, 0.874, 0.8559], ["Ta", 0.0382, 0.1667, 0.9365], ["O", 0.38, 0.753, 0.8579], ["O", 0.0253, 0.9944, 0.8495], ["O", 0.3731, 0.7283, 0.7827], ["O", 0.1546, 0.8306, 0.9598], ["O", 0.3577, 0.2212, 0.8526], ["O", 0.6587, 0.8424, 0.9601], ["O", 0.3167, 0.6649, 0.6664], ["O", 0.3216, 0.9719, 0.911], ["Ta", 0.4948, 0.3687, 0.8249], ["O", 0.8533, 0.7064, 0.8698], ["O", 0.9103, 0.0235, 0.7635], ["O", 0.9539, 0.4449, 0.9595], ["O", 0.3102, 0.8108, 0.7222], ["Ta", 0.9584, 0.8523, 0.7572], ["O", 0.5756, 0.4834, 0.7917], ["Y", 0.236, 0.7276, 0.8219], ["Ta", 0.2978, 0.5819, 0.7547], ["Ta", 0.5022, 0.6747, 0.937], ["O", 0.5049, 0.3678, 0.911], ["O", 0.6485, 0.6624, 0.9108], ["Ta", 0.359, 0.3363, 0.6885], ["O", 0.0498, 0.9253, 0.716], ["O", 0.1449, 0.7665, 0.8673], ["O", 0.6454, 0.3522, 0.9567], ["O", 0.4321, 0.1, 0.7335], ["O", 0.0049, 0.0289, 0.6648], ["O", 0.2824, 0.4295, 0.7724], ["O", 0.6795, 0.0103, 0.7809], ["Ta", 0.6747, 0.5162, 0.9303], ["Y", 0.1297, 0.6315, 0.6936], ["O", 0.8443, 0.7076, 0.6684], ["Y", 0.7195, 0.5331, 0.7025], ["Y", 0.6373, 0.1681, 0.6916], ["O", 0.4972, 0.3842, 0.7189], ["O", 0.349, 0.2421, 0.7944]]}, "structure_after_r2scan": {"lattice_angstrom": [[9.567, 5.524, 0.0], [-9.567, 5.524, 0.0], [0.0, 0.0, 44.806]], "sites_fractional": [["Ga", 0.0019, 0.4895, 0.6279], ["Ga", 0.1614, 0.8285, 0.6269], ["Ga", 0.0014, 0.0058, 0.6238], ["Ga", 0.1718, 0.3373, 0.6227], ["Ga", 0.3278, 0.6652, 0.626], ["Ga", 0.3338, 0.1672, 0.6256], ["Ga", 0.4995, 0.5039, 0.6259], ["Ga", 0.6695, 0.8344, 0.6267], ["Ga", 0.4936, 0.9974, 0.6273], ["Ga", 0.6667, 0.3404, 0.628], ["Ga", 0.8364, 0.6723, 0.627], ["Ga", 0.8245, 0.1651, 0.6261], ["N", 0.161, 0.663, 0.6116], ["N", 0.3286, 0.998, 0.6126], ["N", 0.1704, 0.1681, 0.6106], ["N", 0.3362, 0.5054, 0.6105], ["N", 0.5009, 0.8341, 0.613], ["N", 0.499, 0.3355, 0.6122], ["N", 0.668, 0.6675, 0.6121], ["N", 0.8307, 0.0014, 0.6114], ["N", 0.6591, 0.1686, 0.6126], ["N", 0.8379, 0.5035, 0.614], ["N", 0.9998, 0.8366, 0.6117], ["N", 0.9974, 0.3251, 0.6108], ["Ga", 0.1655, 0.6659, 0.5686], ["Ga", 0.3326, 0.9995, 0.5687], ["Ga", 0.1675, 0.1667, 0.5675], ["Ga", 0.3345, 0.5015, 0.5676], ["Ga", 0.5004, 0.8336, 0.569], ["Ga", 0.5003, 0.3337, 0.5686], ["Ga", 0.6671, 0.667, 0.5685], ["Ga", 0.8325, 0.0004, 0.5682], ["Ga", 0.6652, 0.167, 0.5689], ["Ga", 0.8345, 0.5007, 0.5695], ["Ga", 0.0001, 0.8333, 0.5684], ["Ga", 0.9991, 0.3323, 0.5679], ["N", 0.0, 0.5, 0.554], ["N", 0.1667, 0.8333, 0.554], ["N", 0.0, 0.0, 0.554], ["N", 0.1667, 0.3333, 0.554], ["N", 0.3333, 0.6667, 0.554], ["N", 0.3333, 0.1667, 0.554], ["N", 0.5, 0.5, 0.554], ["N", 0.6667, 0.8333, 0.554], ["N", 0.5, 0.0, 0.554], ["N", 0.6667, 0.3333, 0.554], ["N", 0.8333, 0.6667, 0.554], ["N", 0.8333, 0.1667, 0.554], ["Ga", 0.0, 0.5, 0.5103], ["Ga", 0.1667, 0.8333, 0.5103], ["Ga", 0.0, 0.0, 0.5103], ["Ga", 0.1667, 0.3333, 0.5103], ["Ga", 0.3333, 0.6667, 0.5103], ["Ga", 0.3333, 0.1667, 0.5103], ["Ga", 0.5, 0.5, 0.5103], ["Ga", 0.6667, 0.8333, 0.5103], ["Ga", 0.5, 0.0, 0.5103], ["Ga", 0.6667, 0.3333, 0.5103], ["Ga", 0.8333, 0.6667, 0.5103], ["Ga", 0.8333, 0.1667, 0.5103], ["N", 0.1667, 0.6667, 0.496], ["N", 0.3333, 1.0, 0.496], ["N", 0.1667, 0.1667, 0.496], ["N", 0.3333, 0.5, 0.496], ["N", 0.5, 0.8333, 0.496], ["N", 0.5, 0.3333, 0.496], ["N", 0.6667, 0.6667, 0.496], ["N", 0.8333, 1.0, 0.496], ["N", 0.6667, 0.1667, 0.496], ["N", 0.8333, 0.5, 0.496], ["N", 0.0, 0.8333, 0.496], ["N", 1.0, 0.3333, 0.496], ["Ga", 0.1667, 0.6667, 0.4523], ["Ga", 0.3333, 1.0, 0.4523], ["Ga", 0.1667, 0.1667, 0.4523], ["Ga", 0.3333, 0.5, 0.4523], ["Ga", 0.5, 0.8333, 0.4523], ["Ga", 0.5, 0.3333, 0.4523], ["Ga", 0.6667, 0.6667, 0.4523], ["Ga", 0.8333, 1.0, 0.4523], ["Ga", 0.6667, 0.1667, 0.4523], ["Ga", 0.8333, 0.5, 0.4523], ["Ga", 0.0, 0.8333, 0.4523], ["Ga", 1.0, 0.3333, 0.4523], ["N", 0.0, 0.5, 0.438], ["N", 0.1667, 0.8333, 0.438], ["N", 0.0, 0.0, 0.438], ["N", 0.1667, 0.3333, 0.438], ["N", 0.3333, 0.6667, 0.438], ["N", 0.3333, 0.1667, 0.438], ["N", 0.5, 0.5, 0.438], ["N", 0.6667, 0.8333, 0.438], ["N", 0.5, 0.0, 0.438], ["N", 0.6667, 0.3333, 0.438], ["N", 0.8333, 0.6667, 0.438], ["N", 0.8333, 0.1667, 0.438], ["Ga", 0.0, 0.5, 0.3943], ["Ga", 0.1667, 0.8333, 0.3943], ["Ga", 0.0, 0.0, 0.3943], ["Ga", 0.1667, 0.3333, 0.3943], ["Ga", 0.3333, 0.6667, 0.3943], ["Ga", 0.3333, 0.1667, 0.3943], ["Ga", 0.5, 0.5, 0.3943], ["Ga", 0.6667, 0.8333, 0.3943], ["Ga", 0.5, 0.0, 0.3943], ["Ga", 0.6667, 0.3333, 0.3943], ["Ga", 0.8333, 0.6667, 0.3943], ["Ga", 0.8333, 0.1667, 0.3943], ["N", 0.1667, 0.6667, 0.3801], ["N", 0.3333, 1.0, 0.3801], ["N", 0.1667, 0.1667, 0.3801], ["N", 0.3333, 0.5, 0.3801], ["N", 0.5, 0.8333, 0.3801], ["N", 0.5, 0.3333, 0.3801], ["N", 0.6667, 0.6667, 0.3801], ["N", 0.8333, 1.0, 0.3801], ["N", 0.6667, 0.1667, 0.3801], ["N", 0.8333, 0.5, 0.3801], ["N", 0.0, 0.8333, 0.3801], ["N", 1.0, 0.3333, 0.3801], ["H", 0.3333, 1.0, 0.3573], ["H", 0.1667, 0.1667, 0.3573], ["H", 0.3333, 0.5, 0.3573], ["H", 0.5, 0.8333, 0.3573], ["H", 0.6667, 0.6667, 0.3573], ["H", 0.6667, 0.1667, 0.3573], ["H", 0.8333, 0.5, 0.3573], ["H", 0.0, 0.8333, 0.3573], ["H", 1.0, 0.3333, 0.3573], ["Ga", 0.9955, 0.4941, 0.9999], ["Ga", 0.1663, 0.8312, 0.0004], ["Ga", 0.0039, 0.9996, 0.0017], ["Ga", 0.1695, 0.3325, 0.0025], ["Ga", 0.3346, 0.6691, 0.0003], ["Ga", 0.3344, 0.1643, 0.9984], ["Ga", 0.5014, 0.5021, 0.001], ["Ga", 0.6693, 0.8352, 0.0016], ["Ga", 0.506, 0.0029, 0.9982], ["Ga", 0.6675, 0.3379, 0.9974], ["Ga", 0.8327, 0.666, 0.9996], ["Ga", 0.8378, 0.1653, 0.0017], ["N", 0.1641, 0.6624, 0.0132], ["N", 0.3373, 0.9982, 0.0134], ["N", 0.1717, 0.166, 0.0154], ["N", 0.335, 0.5025, 0.0145], ["N", 0.5016, 0.8364, 0.0144], ["N", 0.4991, 0.333, 0.0133], ["N", 0.6677, 0.6682, 0.015], ["N", 0.8364, 0.9982, 0.0156], ["N", 0.6712, 0.1718, 0.0129], ["N", 0.8328, 0.4993, 0.0141], ["N", 0.9996, 0.8307, 0.0145], ["N", 0.0016, 0.3328, 0.0151], ["Ga", 0.166, 0.6659, 0.0575], ["Ga", 0.3344, 0.0001, 0.0573], ["Ga", 0.168, 0.1664, 0.0583], ["Ga", 0.334, 0.5007, 0.0581], ["Ga", 0.5002, 0.8344, 0.0579], ["Ga", 0.4997, 0.3328, 0.0573], ["Ga", 0.6672, 0.6671, 0.0582], ["Ga", 0.8338, 0.9995, 0.0587], ["Ga", 0.6669, 0.1678, 0.0572], ["Ga", 0.8327, 0.4996, 0.0575], ["Ga", 0.9994, 0.8325, 0.058], ["Ga", 0.0, 0.3335, 0.0584], ["N", 0.0, 0.5, 0.0722], ["N", 0.1667, 0.8333, 0.0722], ["N", 0.0, 0.0, 0.0722], ["N", 0.1667, 0.3333, 0.0722], ["N", 0.3333, 0.6667, 0.0722], ["N", 0.3333, 0.1667, 0.0722], ["N", 0.5, 0.5, 0.0722], ["N", 0.6667, 0.8333, 0.0722], ["N", 0.5, 0.0, 0.0722], ["N", 0.6667, 0.3333, 0.0722], ["N", 0.8333, 0.6667, 0.0722], ["N", 0.8333, 0.1667, 0.0722], ["Ga", 0.0, 0.5, 0.1159], ["Ga", 0.1667, 0.8333, 0.1159], ["Ga", 0.0, 0.0, 0.1159], ["Ga", 0.1667, 0.3333, 0.1159], ["Ga", 0.3333, 0.6667, 0.1159], ["Ga", 0.3333, 0.1667, 0.1159], ["Ga", 0.5, 0.5, 0.1159], ["Ga", 0.6667, 0.8333, 0.1159], ["Ga", 0.5, 0.0, 0.1159], ["Ga", 0.6667, 0.3333, 0.1159], ["Ga", 0.8333, 0.6667, 0.1159], ["Ga", 0.8333, 0.1667, 0.1159], ["N", 0.1667, 0.6667, 0.1302], ["N", 0.3333, 1.0, 0.1302], ["N", 0.1667, 0.1667, 0.1302], ["N", 0.3333, 0.5, 0.1302], ["N", 0.5, 0.8333, 0.1302], ["N", 0.5, 0.3333, 0.1302], ["N", 0.6667, 0.6667, 0.1302], ["N", 0.8333, 1.0, 0.1302], ["N", 0.6667, 0.1667, 0.1302], ["N", 0.8333, 0.5, 0.1302], ["N", 0.0, 0.8333, 0.1302], ["N", 1.0, 0.3333, 0.1302], ["Ga", 0.1667, 0.6667, 0.1739], ["Ga", 0.3333, 1.0, 0.1739], ["Ga", 0.1667, 0.1667, 0.1739], ["Ga", 0.3333, 0.5, 0.1739], ["Ga", 0.5, 0.8333, 0.1739], ["Ga", 0.5, 0.3333, 0.1739], ["Ga", 0.6667, 0.6667, 0.1739], ["Ga", 0.8333, 1.0, 0.1739], ["Ga", 0.6667, 0.1667, 0.1739], ["Ga", 0.8333, 0.5, 0.1739], ["Ga", 0.0, 0.8333, 0.1739], ["Ga", 1.0, 0.3333, 0.1739], ["N", 0.0, 0.5, 0.1882], ["N", 0.1667, 0.8333, 0.1882], ["N", 0.0, 0.0, 0.1882], ["N", 0.1667, 0.3333, 0.1882], ["N", 0.3333, 0.6667, 0.1882], ["N", 0.3333, 0.1667, 0.1882], ["N", 0.5, 0.5, 0.1882], ["N", 0.6667, 0.8333, 0.1882], ["N", 0.5, 0.0, 0.1882], ["N", 0.6667, 0.3333, 0.1882], ["N", 0.8333, 0.6667, 0.1882], ["N", 0.8333, 0.1667, 0.1882], ["Ga", 0.0, 0.5, 0.2319], ["Ga", 0.1667, 0.8333, 0.2319], ["Ga", 0.0, 0.0, 0.2319], ["Ga", 0.1667, 0.3333, 0.2319], ["Ga", 0.3333, 0.6667, 0.2319], ["Ga", 0.3333, 0.1667, 0.2319], ["Ga", 0.5, 0.5, 0.2319], ["Ga", 0.6667, 0.8333, 0.2319], ["Ga", 0.5, 0.0, 0.2319], ["Ga", 0.6667, 0.3333, 0.2319], ["Ga", 0.8333, 0.6667, 0.2319], ["Ga", 0.8333, 0.1667, 0.2319], ["N", 0.1667, 0.6667, 0.2461], ["N", 0.3333, 1.0, 0.2461], ["N", 0.1667, 0.1667, 0.2461], ["N", 0.3333, 0.5, 0.2461], ["N", 0.5, 0.8333, 0.2461], ["N", 0.5, 0.3333, 0.2461], ["N", 0.6667, 0.6667, 0.2461], ["N", 0.8333, 1.0, 0.2461], ["N", 0.6667, 0.1667, 0.2461], ["N", 0.8333, 0.5, 0.2461], ["N", 0.0, 0.8333, 0.2461], ["N", 1.0, 0.3333, 0.2461], ["H", 0.3333, 1.0, 0.2689], ["H", 0.1667, 0.1667, 0.2689], ["H", 0.3333, 0.5, 0.2689], ["H", 0.5, 0.8333, 0.2689], ["H", 0.6667, 0.6667, 0.2689], ["H", 0.6667, 0.1667, 0.2689], ["H", 0.8333, 0.5, 0.2689], ["H", 0.0, 0.8333, 0.2689], ["H", 1.0, 0.3333, 0.2689], ["O", 0.1558, 0.3115, 0.9621], ["O", 0.0128, 0.3051, 0.9138], ["O", 0.1293, 0.335, 0.8623], ["Ta", 0.7778, 0.0808, 0.7448], ["Y", 0.4873, 0.8004, 0.6928], ["Y", 0.8308, 0.9962, 0.8114], ["O", 0.6029, 0.9766, 0.7243], ["O", 0.8291, 0.7963, 0.7926], ["Ta", 0.9574, 0.6182, 0.8674], ["Ta", 0.0208, 0.3413, 0.8329], ["Y", 0.225, 0.0521, 0.8207], ["O", 0.7887, 0.7587, 0.7256], ["O", 0.3567, 0.6829, 0.9591], ["O", 0.0289, 0.2075, 0.8074], ["O", 0.4955, 0.5006, 0.6674], ["O", 0.5848, 0.1792, 0.8722], ["O", 0.8078, 0.1782, 0.8337], ["O", 0.4084, 0.6188, 0.7234], ["O", 0.8574, 0.0125, 0.911], ["Y", 0.2851, 0.7569, 0.9], ["Y", 0.8045, 0.5809, 0.7959], ["O", 0.5703, 0.2308, 0.8091], ["O", 0.8519, 0.0304, 0.7096], ["Ta", 0.9003, 0.899, 0.8788], ["Ta", 0.176, 0.9775, 0.9346], ["Ta", 0.8664, 0.8792, 0.6903], ["O", 0.4741, 0.9887, 0.6688], ["O", 0.0348, 0.0161, 0.9609], ["O", 0.7259, 0.2343, 0.7384], ["O", 0.8554, 0.1264, 0.9616], ["O", 0.7395, 0.2, 0.9184], ["O", 0.5548, 0.029, 0.9572], ["Y", 0.3124, 0.351, 0.8851], ["Y", 0.5354, 0.7066, 0.8665], ["Ta", 0.6968, 0.017, 0.9333], ["O", 0.804, 0.1722, 0.6668], ["O", 0.7366, 0.4647, 0.7515], ["O", 0.0609, 0.5699, 0.9025], ["Y", 0.1356, 0.2136, 0.7646], ["O", 0.3762, 0.5836, 0.9047], ["Ta", 0.9163, 0.4021, 0.9202], ["O", 0.4595, 0.4983, 0.849], ["O", 0.3308, 0.1337, 0.9576], ["O", 0.1151, 0.0046, 0.7769], ["O", 0.1096, 0.5344, 0.7418], ["O", 0.1476, 0.8143, 0.6676], ["O", 0.8995, 0.4097, 0.8595], ["Y", 0.2609, 0.9767, 0.7009], ["O", 0.6643, 0.3575, 0.669], ["O", 0.8812, 0.412, 0.7894], ["O", 0.1694, 0.1565, 0.913], ["Y", 0.5206, 0.2976, 0.7601], ["O", 0.3412, 0.1767, 0.6694], ["O", 0.9573, 0.2698, 0.7393], ["O", 0.9848, 0.6409, 0.8269], ["O", 0.2082, 0.3362, 0.6629], ["O", 0.3133, 0.935, 0.8032], ["O", 0.5145, 0.5359, 0.9596], ["O", 0.1415, 0.5065, 0.8153], ["Ta", 0.6981, 0.2664, 0.8412], ["O", 0.6881, 0.4438, 0.8412], ["O", 0.5505, 0.8567, 0.9107], ["O", 0.9048, 0.5165, 0.7106], ["O", 0.2039, 0.263, 0.7169], ["Y", 0.5155, 0.1815, 0.921], ["Ta", 0.8958, 0.42, 0.7478], ["O", 0.802, 0.4917, 0.9058], ["O", 0.0185, 0.8812, 0.909], ["O", 0.6874, 0.8396, 0.6687], ["Y", 0.0101, 0.2461, 0.6882], ["Y", 0.4404, 0.944, 0.7629], ["O", 0.9812, 0.7081, 0.7629], ["O", 0.0309, 0.449, 0.6662], ["O", 0.8009, 0.6401, 0.9596], ["O", 0.7417, 0.8787, 0.8559], ["Ta", 0.0357, 0.1704, 0.9367], ["O", 0.3771, 0.7554, 0.8582], ["O", 0.0207, 0.998, 0.849], ["O", 0.3686, 0.733, 0.7828], ["O", 0.1517, 0.8318, 0.9595], ["O", 0.352, 0.2258, 0.8529], ["O", 0.6581, 0.8451, 0.9599], ["O", 0.314, 0.6688, 0.6661], ["O", 0.3175, 0.9754, 0.9108], ["Ta", 0.4912, 0.3722, 0.8255], ["O", 0.8513, 0.7117, 0.8687], ["O", 0.9034, 0.0251, 0.7632], ["O", 0.954, 0.448, 0.9595], ["O", 0.3053, 0.8157, 0.7222], ["Ta", 0.9528, 0.8561, 0.7578], ["O", 0.5717, 0.4864, 0.7922], ["Y", 0.2322, 0.7302, 0.8223], ["Ta", 0.2926, 0.5847, 0.7554], ["Ta", 0.5009, 0.678, 0.9371], ["O", 0.5042, 0.3714, 0.9112], ["O", 0.6477, 0.665, 0.911], ["Ta", 0.3544, 0.3378, 0.6885], ["O", 0.0431, 0.9282, 0.7165], ["O", 0.1436, 0.7708, 0.8677], ["O", 0.6448, 0.3538, 0.9566], ["O", 0.4286, 0.1037, 0.7337], ["O", 0.9992, 0.0287, 0.6648], ["O", 0.28, 0.4318, 0.7722], ["O", 0.6738, 0.0132, 0.7811], ["Ta", 0.673, 0.519, 0.9307], ["Y", 0.127, 0.6351, 0.6938], ["O", 0.8397, 0.7106, 0.6683], ["Y", 0.7168, 0.5354, 0.7028], ["Y", 0.632, 0.1711, 0.6918], ["O", 0.4955, 0.3836, 0.7183], ["O", 0.3455, 0.2453, 0.7948]]}, "definitions": "The barrier for holes is the channel's valence edge less the insulator's, and that for electrons is the insulator's conduction edge less the channel's. By our own rule, the glass's valence edge passes over one filled level for every 20 anions, which in oxides usually puts it 0.2 to 0.7 eV under the highest, and with nitrogen can put it further. Its conduction edge passes over up to as many empty levels that are spread over fewer than ten atoms.", "run_times": ["r²SCAN and HSE06 on the channel's crystal (4 atoms): 11 s on 16 vCPUs (Intel Xeon).", "melt, quench and vibrations of the glass with PET-MAD, 6 runs (96 atoms): 1,339 to 1,531 s each on 4 vCPUs (AMD EPYC).", "r²SCAN relaxation of the glass in the DFT code, 6 runs (96 atoms): 94 to 526 s each on 16 vCPUs (AMD EPYC, Intel Xeon).", "levels of the glass in the DFT code, once with HSE06 and twice with dielectric-dependent PBE0, 6 runs (96 atoms): 187 to 313 s each on 16 vCPUs (AMD EPYC, Intel Xeon).", "melt and quench of the insulator on the channel with PET-MAD, 10 runs (279 atoms): 1,312 to 1,697 s each on 16 vCPUs (AMD EPYC).", "r²SCAN relaxation of the stack in the DFT code, 10 runs (369 atoms): 405 to 625 s each on 16 vCPUs (AMD EPYC)."]}